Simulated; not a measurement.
{"formula": "CuAg2Zn4", "space_group": "C2/m", "property": "orbital make-up of the electronic states", "method": {"name": "r²SCAN, with Löwdin's projections of the states", "program": "our DFT code", "known_error": "In our tests on 61 crystals, our DFT code and VASP agreed within 0.05 eV on a centre and 1 point on a share nine times in ten, but another choice of orbitals often changes a share by 10 to 60% of itself, and typically moves a centre by 0.1 eV, or by 0.3 for an early metal's d and 0.7 for a metal's p."}, "notes": ["Our DFT code projects the states on free atoms' orbitals, made orthogonal by Löwdin's method, and our own script averages over energy, so counts and shares are approximate.", "A shell's centre is the mean energy of the middle 80% of its filled states, over all its element's atoms, and its marks are the means around their 10% and 90% points. Its count includes its share of the bonds, so a formally empty shell has one too.", "In our tests against measurement (in arXiv:1505.05245 and arXiv:2007.11150), r²SCAN put the d states of Zn and Cd 1.6 to 3.2 eV too high.", "Energies are from the Fermi level, and states are counted down to −12 eV, or −17 for Zn 3d. A shell may have gaps between its marks, so its centre is a mean and needn't be a level. Weight in a distant band can pull a mark far out, and the centre too.", "Densities of states are of both spins, and are converged to about 5%, except beside narrow peaks and in dips. Those at the Fermi level are averaged over about 0.1 eV, so beside a steep edge they take in its tail."], "caution": "Some of these results are doubtful; see the notes after them.", "structure": {"cell": {"a": 13.392, "b": 2.752, "c": 6.37, "beta": 116.17}, "sites": [["Cu", "2a", 0, 0, 0], ["Ag", "4i", 0.2232, 0, 0.1894], ["Zn", "4i", 0.0872, 0, 0.7185], ["Zn", "4i", 0.4002, 0, 0.6308]], "relaxed_in": "r²SCAN", "starting_structure": "a calculated one from the Alexandria database"}, "values": {"filled_shells": {"Cu 3d": {"electrons_per_atom": 9.8, "centre_eV": -3.19, "lower_mark_eV": -4.3, "upper_mark_eV": -2.5}, "Ag 4d": {"electrons_per_atom": 9.9, "centre_eV": -5.26, "lower_mark_eV": -6.6, "upper_mark_eV": -4.0}, "Zn 3d": {"electrons_per_atom": 10.0, "centre_eV": -7.79, "lower_mark_eV": -8.3, "upper_mark_eV": -7.2}}, "states_at_the_fermi_level_per_eV_per_atom": 0.26, "mean_states_per_eV_per_atom_in_ranges_from_the_fermi_level": {"−1.5 to 0 eV": 0.28, "−0.3 to 0 eV": 0.28, "0 to 0.3 eV": 0.25, "0 to 1.5 eV": 0.25}, "shares_at_the_fermi_level_percent": {"Ag 4d": 4, "Cu 3d": 3, "Zn 3d": 1, "the rest": 91}, "states_at_the_fermi_level_per_eV_per_atom_of_its_element": {"Cu 3d": 0.063, "Ag 4d": 0.033, "Zn 3d": 0.006}}, "ground_state": {"method": "r²SCAN", "program": "our DFT code", "energy_above_hull_meV_per_atom": 98, "magnetic_order": "none"}, "notes_on_the_results": {"notes": ["Within 1.5 eV of the Fermi level the density of states, per eV and atom and averaged over about 0.1 eV, is highest (0.36) at −1.10 eV. Within 1.5 eV of the Fermi level it is lowest (0.22) at +0.50 eV.", "The rest of the states lies in shells that aren't named, such as most elements' outer s, or in no orbital, as between the atoms. At the Fermi level it is so large that the named shells are a poor description. Most metals' empty p shells aren't projected on, so their neighbours' counts and shares take in part of that weight."]}, "run_times": {"this_property": ["Our DFT code, r²SCAN single point with density of states (7 atoms, 1,014 k-points, 6,912-point k-mesh for the density of states): 97 s on 16 vCPUs (Intel Xeon)."]}}